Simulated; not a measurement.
{"formula": "Tl2PbS2", "space_group": "P-3m1", "property": "band gap", "method": {"name": "HSE06, without phonons or spin–orbit coupling, but for the values that name the coupling", "program": "dft", "known_error": "In our tests on 27 semiconductors to which it gave under 1 eV, HSE06 missed the measured gap by 0.2 eV on average."}, "notes": ["The change that spin–orbit coupling makes to the gap is from HSE06 made self-consistent with it.", "In our tests on 16 gaps under 4 eV, HSE06 with the coupling was 0.2 eV narrower than measured on average, and it can be 1 eV narrower in an ionic crystal."], "caution": "Some of these results are doubtful; see the notes after them.", "structure": {"cell": {"a": 4.147, "c": 9.602}, "sites": [["Tl", "2d", "1/3", "2/3", 0.3543], ["Pb", "1a", 0, 0, 0], ["S", "2d", "1/3", "2/3", 0.8198]], "relaxed_in": "r²SCAN+rVV10", "starting_structure": "a calculated one from the Open Quantum Materials Database"}, "values": {"band_gap_eV": 0.17, "gap_type": "indirect", "valence_top_at": "A", "conduction_bottom_at": "L", "least_direct_gap_eV": 0.76, "least_direct_gap_at": "A", "band_gap_with_spin_orbit_eV": 0.0}, "ground_state": {"method": "r²SCAN+rVV10", "program": "dft", "energy_above_hull_meV_per_atom": 6, "band_gap_eV": 0.0, "band_gap_with_spin_orbit_eV": 0.0, "magnetic_order": "none"}, "notes_on_the_results": {"notes": ["With the coupling, any gap is under 0.05 eV.", "The remaining notes are on the crystal's structure and ground state.", "The ground state's bands, in r²SCAN+rVV10, touch or overlap only slightly, and that functional can close a real gap."]}, "run_times": {"this_property": ["HSE06 single point with band energies, 2 runs (5 atoms, 144 k-points): 10 s (bands at 2 k-points) and 11 s (bands at 3 k-points) on 16 vCPUs (AMD EPYC).", "HSE06+SOC single point with band energies (5 atoms, 144 k-points, bands at 2 k-points): 2.3 min on 16 vCPUs (AMD EPYC).", "Together these used 43 vCPU-minutes."]}}